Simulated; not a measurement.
{"formula": "Rb3Np3ZrSe8", "space_group": "R-3m", "property": "orbital make-up of the electronic states", "method": {"name": "r²SCAN+rVV10, with Löwdin's projections of the states", "program": "our DFT code", "known_error": "In our tests on 61 crystals, our DFT code and VASP agreed within 0.05 eV on a centre and 1 point on a share nine times in ten, but another choice of orbitals often changes a share by 10 to 60% of itself, and typically moves a centre by 0.1 eV, or by 0.3 for an early metal's d and 0.7 for a metal's p."}, "notes": ["Our DFT code projects the states on free atoms' orbitals, made orthogonal by Löwdin's method, and our own script averages over energy, so counts and shares are approximate.", "A shell's centre is the mean energy of the middle 80% of its filled states, over all its element's atoms, and its marks are the means around their 10% and 90% points. Its count includes its share of the bonds, so a formally empty shell has one too.", "Energies are from the valence-band top, and states are counted down to −12 eV, or −17 for Rb 4p, Np 6d, Zr 4d and Se 4p. A shell may have gaps between its marks, so its centre is a mean and needn't be a level. Weight in a distant band can pull a mark far out, and the centre too.", "In reality the 5f states of Np are much changed by spin–orbit coupling and by correlation, which are left out, so their figures are only a rough guide.", "The shares of the highest filled and the lowest empty state are means over any states that are degenerate with them. Those within 0.3 eV can differ, since a flatter band nearby can outweigh that state.", "The rest of the states lies in shells that aren't named, such as most elements' outer s, or in no orbital, as between the atoms. Most metals' empty p shells aren't projected on, so their neighbours' counts and shares take in part of that weight.", "The d shell of Np is wide enough to take in part of the neighbours' states, so its weight in the filled states can be too high.", "These states are calculated without spin–orbit coupling, which would split Rb 4p and Se 4p, and could mix or swap the make-up of the band edges.", "The remaining notes are on the crystal's structure and ground state.", "A partly filled 5f shell has several states in r²SCAN, and a calculation can end in one that is up to 0.1 eV per atom above the lowest, with another gap and another ranking of the magnetic orders.", "The ground state's moments on neptunium are the spins alone, without the orbital moments that spin–orbit coupling brings. The real moments on neptunium, and their order, may be quite different, or they may vanish.", "r²SCAN puts the filled 5f levels of neptunium too high and the empty ones too low, so the real gap may be much wider than r²SCAN's.", "With spin–orbit coupling a gap in r²SCAN+rVV10 is usually too narrow, so it needn't be nearer the real one than the gap without.", "r²SCAN+rVV10 can choose the wrong magnetic order, or give one to a crystal that really has none."], "caution": "The crystal's structure or ground state is in some doubt; see the notes after the results.", "structure": {"cell": {"a": 8.415, "c": 24.062}, "sites": [["Rb", "9d", 0.5, 0, 0.5], ["Np", "9e", 0.5, 0, 0], ["Zr", "3a", 0, 0, 0], ["Se", "6c", 0, 0, 0.2659], ["Se", "18h", 0.1559, 0.8441, 0.0636]], "relaxed_in": "r²SCAN+rVV10", "starting_structure": "a calculated one from the Alexandria database"}, "values": {"filled_shells": {"Rb 4p": {"electrons_per_atom": 6.0, "centre_eV": -11.74, "lower_mark_eV": -12.1, "upper_mark_eV": -11.6}, "Np 6d": {"electrons_per_atom": 1.9, "centre_eV": null, "lower_mark_eV": null, "upper_mark_eV": -2.2}, "Np 5f": {"electrons_per_atom": 4.2, "centre_eV": -0.63, "lower_mark_eV": -1.9, "upper_mark_eV": -0.3}, "Zr 4d": {"electrons_per_atom": 2.6, "centre_eV": null, "lower_mark_eV": null, "upper_mark_eV": -2.1}, "Se 4p": {"electrons_per_atom": 4.7, "centre_eV": -2.89, "lower_mark_eV": -4.1, "upper_mark_eV": -1.9}}, "shares_within_0.3_eV_of_the_valence_band_top_percent": {"Np 5f": 80, "Se 4p": 15, "Np 6d": 3, "Zr 4d": 2, "the rest": 1}, "shares_within_0.3_eV_of_the_conduction_band_bottom_percent": {"Zr 4d": 43, "Np 6d": 30, "Se 4p": 12, "Np 5f": 6, "the rest": 9}, "shares_of_the_highest_filled_state_percent": {"Np 5f": 74, "Se 4p": 25, "the rest": 1}, "shares_of_the_lowest_empty_state_percent": {"Zr 4d": 41, "Np 6d": 38, "Se 4p": 11, "the rest": 10}, "other_spins_edge_below_the_valence_band_top_eV": 1.53, "other_spins_edge_above_the_conduction_band_bottom_eV": 0.31, "top_and_bottom_have_opposite_spins": false}, "ground_state": {"method": "r²SCAN+rVV10", "program": "our DFT code", "energy_above_hull_meV_per_atom": 4, "magnetic_order": "ferromagnetic", "kind_of_order_is_decided_in_this_method": false}, "notes_on_the_results": {"notes": ["Part of Np 6d lies far down, among the s bands, which pull its lower mark down to −13.0 eV, and can pull its centre too, which comes out at −4.35 eV, so neither is given as a value.", "Part of Zr 4d lies far down, among the s bands, which pull its lower mark down to −8.7 eV, and can pull its centre too, which comes out at −3.48 eV, so neither is given as a value.", "The highest energy at which Rb 4p holds most of the states is −11.39 eV, and the next band begins 6.65 eV above that.", "The remaining notes are on the crystal's structure and ground state.", "The magnetic order is undecided, since the lowest states are too close to rank with confidence.", "The gap depends on the order: in r²SCAN+rVV10 and on the same k-points, another state, with opposed spins and no net moment, has a gap that is 0.08 eV wider."]}, "run_times": {"this_property": ["Our DFT code, r²SCAN+rVV10 single point with density of states (15 atoms, 5×5×5 k-mesh, 8×8×8 k-mesh for the density of states, spin-polarised): 9.8 min on 16 vCPUs (Intel Xeon)."]}}